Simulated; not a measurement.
{"formula": "Y3Mg3Pt2Al", "space_group": "P-62m", "property": "electric field gradients and quadrupole couplings", "method": {"name": "r²SCAN", "program": "dft", "known_error": "These runs use's own PAW data, which differ from the ground state's."}, "notes": ["The gradients are for atoms at rest. Vzz is the tensor's principal value of largest size. A coupling is the size of eQVzz/h, for the isotope's tabulated quadrupole moment Q (Stone, IAEA, INDC(NDS)-0833, 2021).", "Spin–orbit coupling is left out, which can move the gradients at and beside Pt. In our tests it moved some heavy elements' by next to nothing, and Bi's in Bi₂Se₃ by over half.", "We haven't compared a gradient at Pt with measurement, so the known error doesn't cover it."], "caution": "Some of these results are doubtful; see the notes after them.", "structure": {"cell": {"a": 7.468, "c": 4.095}, "sites": [["Y", "3f", 0.421, 0, 0], ["Mg", "3g", 0.7475, 0, 0.5], ["Pt", "2d", "1/3", "2/3", 0.5], ["Al", "1a", 0, 0, 0]], "relaxed_in": "r²SCAN", "starting_structure": "a calculated one from the Open Quantum Materials Database"}, "values": {"sites": {"Y": {"Vzz_1e21_V_per_m2": 5.32, "asymmetry": 0.5}, "Mg": {"Vzz_1e21_V_per_m2": 0.69, "asymmetry": 0.11, "isotope": "25Mg", "quadrupole_coupling_size_MHz": 3.33, "highest_NQR_line_MHz": 0.996}, "Pt": {"Vzz_1e21_V_per_m2": 19.7, "asymmetry": 0.0, "Vzz_axis": "along c"}, "Al": {"Vzz_1e21_V_per_m2": null}}}, "ground_state": {"method": "r²SCAN", "program": "dft", "energy_above_hull_meV_per_atom": 68, "magnetic_order": "none"}, "notes_on_the_results": {"notes": ["In 10²¹ V/m², Vzz comes out as +0.67 (asymmetry 0.00) at Al. That isn't given as a value, since it changes much with the k-points.", "By Löwdin's projections in the DFT code, Pt's d orbitals hold 9.16 electrons, and dxy + dx²−y² − (dxz + dyz)/2 − dz² is +0.04, with z along the axis of Vzz. These counts move charge from anions to cations, so they compare only between sites with like neighbours, and to about 0.03 electron. A positive imbalance makes Vzz more positive, but uneven p orbitals, which aren't counted, often outweigh it.", "The gradient at Pt is what is left of large parts that cancel.", "At Y and Mg, a coarser mesh of k-points may change the gradient by up to a quarter, or by 0.04 × 10²¹ V/m² where it is small."]}, "run_times": {"this_property": ["r²SCAN single point with electric field gradients (9 atoms, 2,420 k-points): 67 s on 4 vCPUs (Intel Xeon).", "r²SCAN single point with electric field gradients on a coarser k-mesh as a check (9 atoms, 1,296 k-points): 1.7 min on 4 vCPUs (Intel Xeon).", "r²SCAN single point (9 atoms, 588 k-points): 24 s on 4 vCPUs (AMD EPYC).", "Together these used 13 vCPU-minutes."]}}